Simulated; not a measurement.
{"formula": "CoNi4Rh2Ir", "space_group": "P2/m", "property": "relaxed structure and formation energy", "method": {"name": "r²SCAN", "program": "dft", "known_error": "On magnetic metals in our tests, it missed measured formation enthalpies by 0.08 eV per atom and volumes by 2% on average. Its competing phases and elements may have used any of our builds. Put on one zero, their energies agreed within 0.13 meV per atom in nine of ten, but about one magnetic run in fifty ended in another state."}, "notes": ["A learned potential took the relaxation's first steps, and DFT finished it. No distortion of lower symmetry was looked for, except any that an order of spins or orbitals brings, so the crystal may be unstable against one.", "The values with spin–orbit coupling rest on a further run, with no atom moved and the spins started along c. All the others leave it out.", "The hull is built from a list of measured and predicted phases of these elements, in the same method. Most of those were relaxed by a learned potential and then loosely by DFT, which in a few left the potential's cell as it was.", "In our tests the cohesive energies of 22 transition metals missed by 0.4 eV per atom on average, and a compound carries its elements' errors in proportion.", "The states at the Fermi level are averaged over about 0.1 eV.", "A label such as Ni1 counts that element's sites, in the structure's order.", "Our list of phases has no other structure of this formula, so none was compared.", "r²SCAN puts the magnetic metals Cr, Fe and Co too low in energy beside many of their compounds, so one that has been made can seem unstable, most of all where that element is among its competing phases. In our tests, the formation energies of CoSb, Co₂P, Zr₂Co, HfCo₂, FeGe, FeSi and Cr₃Si lay about 0.1 to 0.2 eV per atom above measured ones, but those of Pt's alloys with Cr or Fe (CrPt₃, FePt, FePt₃ and Fe₃Pt) lay about as far below.", "r²SCAN can give a metal moments that are too large, or that the real one lacks, and can choose the wrong order."], "values": {"formation_energy_eV_per_atom": 0.036, "energy_above_hull_meV_per_atom": 52, "cohesive_energy_eV_per_atom": 5.13, "band_gap_eV": 0.0, "states_at_fermi_level_per_eV_per_atom": 0.95, "unenhanced_sommerfeld_coefficient_mJ_per_K2_per_mol_of_atoms": 2.23, "density_g_per_cm3": 11.85, "volume_Å3_per_atom": 12.11, "magnetic_order": "ferromagnetic", "kind_of_order_is_decided_in_this_method": true, "net_moment_μB_per_formula_unit": 7.1, "formation_energy_with_spin_orbit_eV_per_atom": 0.032, "band_gap_with_spin_orbit_eV": 0.0, "states_at_fermi_level_with_spin_orbit_per_eV_per_atom": 0.94, "dimensions_of_bonding": 3, "is_polar": false, "nearest_neighbours_Å": {"Co–Ni": 2.52, "Ni–Ir": 2.55, "Ni–Rh": 2.58, "Rh–Rh": 2.58}, "neighbours": {"Co": "6 Ni (4 at 2.52 and 2 at 2.55 Å), 4 Ir at 2.58 Å and 2 Co at 2.60 Å [cuboctahedron]", "Ni1": "2 Ir at 2.55 Å, 1 Co at 2.55 Å, 6 Ni (2 at 2.55, 2 at 2.60 and 2 at 2.62 Å) and 3 Rh (2 at 2.58 and 1 at 2.59 Å) [cuboctahedron]", "Ni2": "2 Co at 2.52 Å, 6 Ni (2 at 2.55, 2 at 2.60 and 2 at 2.62 Å), 1 Ir at 2.56 Å and 3 Rh (1 at 2.58 and 2 at 2.60 Å) [cuboctahedron]", "Rh1": "6 Ni at 2.58 Å and 6 Rh (4 at 2.58 and 2 at 2.60 Å) [cuboctahedron]", "Rh2": "6 Rh (4 at 2.58 and 2 at 2.60 Å) and 6 Ni (2 at 2.59 and 4 at 2.60 Å) [cuboctahedron]", "Ir": "6 Ni (4 at 2.55 and 2 at 2.56 Å), 4 Co at 2.58 Å and 2 Ir at 2.60 Å [cuboctahedron]"}, "lowest_mixture_of_other_formulas": [{"formula": "CoNi8", "space_group": "I4/mmm", "share_of_atoms": 0.482, "formation_energy_eV_per_atom": -0.007, "structure_is_from": "Alexandria"}, {"formula": "Rh2Ir", "space_group": "Immm", "share_of_atoms": 0.375, "formation_energy_eV_per_atom": -0.025, "structure_is_from": "Alexandria"}, {"formula": "CoNi", "space_group": "Pmma", "share_of_atoms": 0.143, "formation_energy_eV_per_atom": -0.024, "structure_is_from": "our own calculations"}], "energy_above_that_mixture_meV_per_atom": 52}, "structure": {"cell": {"a": 4.468, "b": 2.6, "c": 8.484, "beta": 100.56}, "sites": [["Co", "1a", 0, 0, 0], ["Ni", "2m", 0.2493, 0, 0.7523], ["Ni", "2n", 0.2417, 0.5, 0.2456], ["Rh", "1f", 0, 0.5, 0.5], ["Rh", "1g", 0.5, 0, 0.5], ["Ir", "1e", 0.5, 0.5, 0]], "relaxed_in": "r²SCAN", "before_relaxation": {"source": "a calculated one from the Alexandria database", "space_group": "P2/m", "cell": {"a": 4.509, "b": 2.63, "c": 8.553, "beta": 100.55}, "sites": [["Co", "1a", 0, 0, 0], ["Ni", "2m", 0.2493, 0, 0.7539], ["Ni", "2n", 0.2432, 0.5, 0.2447], ["Rh", "1f", 0, 0.5, 0.5], ["Rh", "1g", 0.5, 0, 0.5], ["Ir", "1e", 0.5, 0.5, 0]]}}, "notes_on_the_results": {"notes": ["The formation energy is relative to ferromagnetic fcc Co (lower in r²SCAN than its usual form), ferromagnetic fcc Ni, fcc Rh and fcc Ir."]}, "run_times": {"relaxation_and_ground_state": ["The learned potential PET-OMat, first guess at the structure, which DFT may not use (8 atoms): 8 s on 4 vCPUs (AMD EPYC).", "r²SCAN single point, 2 runs (8 atoms): 8 s (486 k-points, light settings) and 9 s (100 k-points, spin-polarised) on 4 vCPUs (AMD EPYC).", "r²SCAN single point, 33 runs (spin-polarised): from 8 s (8 atoms, 512 k-points, light settings) to 1.9 min (16 atoms, 462 k-points) on 16 vCPUs, summing to 18 min.", "r²SCAN relaxation, 6 runs (spin-polarised): from 16 s (8 atoms, 392 k-points, 4 steps) to 3.4 min (16 atoms, 462 k-points, 12 steps) on 16 vCPUs, summing to 7.9 min.", "r²SCAN single point, 7 runs (16 atoms, spin-polarised, light settings): from 43 s (256 k-points) to 17 min (243 k-points) on 16 vCPUs, summing to 26 min.", "r²SCAN single point with band energies, 2 runs (8 atoms, 880 k-points, bands at 308 k-points, spin-polarised): 29 to 31 s each on 16 vCPUs (AMD EPYC).", "r²SCAN single point with density of states (8 atoms, 231 k-points, 1,848-point k-mesh for the density of states, spin-polarised): 19 s on 16 vCPUs (Intel Xeon).", "r²SCAN+SOC single point with density of states (8 atoms, 231 k-points, 1,848-point k-mesh for the density of states): 69 s on 16 vCPUs (AMD EPYC).", "Together these used 15 vCPU-hours."]}}